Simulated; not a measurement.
{"formula": "RaPoI", "space_group": "Immm", "property": "refractive index and optical absorption", "method": {"name": "r²SCAN+rVV10 by independent particles, moved to HSE06's gap, without excitons, local fields, phonons or spin–orbit coupling", "program": "dft", "known_error": "In our tests on 54 crystals with direct gaps over 1.2 eV, it missed the refractive index measured below the gap by 3% on average, while Abbe numbers were about a quarter too high, and absorption near the edge was often only half the measured."}, "notes": ["If p, d or f levels of Po and I form a band edge, spin–orbit coupling mixes them, which can brighten a weak or forbidden transition, though not one that parity forbids, and can shrink the spread between polarisations.", "The onsets share the error of HSE06's gap. We have no test against measurement on compounds of Po or At, and in our tests on 56 of Tl, Pb or Bi, HSE06 without spin–orbit coupling missed the measured gap by 0.5 eV on average, and was usually too wide.", "Coordinates of k are in the reciprocal axes of the conventional cell.", "The remaining notes are on the crystal's structure and ground state.", "Rough estimates, from structures that learned potentials relaxed, put some other structures of this formula higher, and DFT didn't calculate them.", "Nearly all the compounds of Po and Ra from which the hull is built are copies of like elements' compounds, so a missing competing phase is likelier than usual.", "The ground state's two gaps alone don't show whether spin–orbit coupling has inverted the bands.", "Without spin–orbit coupling, the gap in r²SCAN+rVV10 of a compound of Pb, Bi or Po can be far wider than the real one, as it is in PbTe and Bi₂Te₃.", "With spin–orbit coupling a gap in r²SCAN+rVV10 is usually too narrow, unless the bands are inverted, so it needn't be nearer the real one than the gap without."], "caution": "Some of these results are doubtful; see the notes after them.", "values": {"refractive_index_at_long_wavelengths": 2.3, "electronic_permittivity": 5.27, "refractive_index_at_589_nm": 2.54, "refractive_index_at_589_nm_by_polarisation": {"along a": 2.26, "along b": 3.04, "along c": 2.24}, "birefringence_at_long_wavelengths": 0.435, "birefringence_at_589_nm": 0.796, "abbe_number": null, "onset_of_direct_absorption_at_1_per_μm_eV": 2.77, "onset_above_band_gap_eV": 1.83, "onset_of_direct_absorption_at_10_per_μm_eV": 2.81, "direct_absorption_at_589_nm_per_μm": 0.068, "efficiency_of_an_ideal_solar_cell_0.5_μm_thick_by_direct_absorption_percent": 4.3}, "structure": {"cell": {"a": 5.067, "b": 6.747, "c": 16.717}, "sites": [["Ra", "4i", 0, 0, 0.3617], ["Po", "4g", 0, 0.2786, 0], ["I", "4j", 0.5, 0, 0.2095]], "relaxed_in": "r²SCAN+rVV10", "starting_structure": "a guess, made by putting other elements into another crystal's structure, with its cell estimated from like compounds, by learned potentials and a fit to DFT's volumes"}, "ground_state": {"method": "r²SCAN+rVV10", "program": "dft", "energy_above_hull_meV_per_atom": 42, "magnetic_order": "none"}, "notes_on_the_results": {"notes": ["Every transition is moved up by 0.43 eV, which makes the least direct gap 1.33 eV, as in HSE06. The band gap in HSE06 is 0.95 eV, and without phonons nothing is absorbed between the two.", "The transition across r²SCAN+rVV10's least direct gap, at a point near k = (0, 0.5, 0), is weak: its Kane energy 2|p|²/m is 0.02 eV, as a mean over polarisations (0.06 along a, 0.00 along b and 0.00 along c). The first transition at that point whose mean Kane energy is 1 eV or more lies 1.51 eV higher.", "Direct absorption that is under 1 per μm, but can still matter in a thick piece, begins at the least direct gap of 1.33 eV.", "Some polarisation reaches 1 per μm at 2.61 eV, and at 3.39 eV all of them do, a spread of 0.78 eV. By axis, it is first reached at 3.34 eV along a, 2.76 eV along b and 2.61 eV along c. In between, the strongest absorption falls back to 0.66 per μm, at 2.74 eV.", "Up to 8 eV, the mean ε₂, smoothed by 0.1 eV, has peaks of 7.7 at 2.9 eV, 5.7 at 4.9 eV and 7.5 at 7.1 eV.", "Light of 589 nm lies above the direct gap, so the index there is the real part of a complex one, which we haven't tested and which can change fast with the wavelength. The mean index rises by 0.3845 from 656 to 486 nm, for an Abbe number of 4.0, which doesn't count, since the crystal absorbs at or near those wavelengths.", "Sunlight (AM1.5G) offers 51.2 mA/cm² above the band gap of 0.95 eV, of which a film 500 nm thick on a mirror, with no reflection at its front, absorbs 7.6 by direct transitions. With only the radiative loss of a perfect absorber with that gap, a film's efficiency would be 4.3%. With so indirect a gap a real film also absorbs with a phonon's help, as silicon does, and could be far more efficient.", "Spin–orbit coupling, which is left out, narrows the least direct gap by 0.39 eV, and may move the onsets by as much. The absorption at 589 nm could then be much stronger. A solar cell's efficiency could be far from this one.", "Spin–orbit coupling may invert these bands, which would make this spectrum's edge false."]}, "run_times": {"this_property": ["HSE06 single point with band energies (6 atoms, 48 k-points, bands at 2 k-points): 19 s on 32 vCPUs (Intel Xeon).", "r²SCAN+rVV10 single point with independent-particle optics, 2 runs (6 atoms, 144 k-points): 41 s (1 k-point for the optics, 23 empty bands) and 11 min (57 empty bands, k·p interpolation between the k-points) on 4 vCPUs (AMD EPYC).", "Together these used 55 vCPU-minutes."]}}